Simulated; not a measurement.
{"formula": "Cu2O", "space_group": "I4_1/amd", "property": "second-order optical susceptibility", "method": {"name": "the symmetry of the structure as r²SCAN relaxed it, within 0.03 Å", "program": "dft", "known_error": "It is exact for that structure, but the relaxation can lose a weak distortion, and can't find one that the starting structure's symmetry forbids."}, "notes": ["The remaining notes are on the crystal's structure and ground state.", "r²SCAN binds monovalent Cu in oxides too weakly against divalent Cu and the metal, by about 0.1 eV for each Cu atom in our test against measurement. So it makes Cu₂O unstable against CuO and Cu, though the real one is stable.", "r²SCAN puts Cu's and Ag's filled d levels too high, so such a compound's gap is typically 0.8 to 1.5 eV too narrow, and can close."], "caution": "The crystal's structure or ground state is in some doubt; see the notes after the results.", "structure": {"origin_choice": 2, "cell": {"a": 3.702, "c": 10.151}, "sites": [["Cu", "8e", 0, 0.25, 0.1538], ["O", "4a", 0, 0.75, 0.125]], "relaxed_in": "r²SCAN", "starting_structure": "a calculated one from the Open Quantum Materials Database"}, "values": {"powder_d_pm_per_V": 0.0, "largest_d_with_pump_and_harmonic_polarised_alike_pm_per_V": 0.0}, "ground_state": {"method": "r²SCAN", "program": "dft", "energy_above_hull_meV_per_atom": 126, "magnetic_order": "none"}, "notes_on_the_results": {"notes": ["It is zero, since the crystal has an inversion centre.", "The remaining notes are on the crystal's structure and ground state.", "The crystal's relaxation began in space group P4_32_12 with 12 atoms in the primitive cell, and ended within 0.03 Å of the higher symmetry of space group I4_1/amd.", "Another structure of this formula, a measured one (COD 9007497) in space group Pn-3m, lies 100 meV per atom below the crystal."]}}